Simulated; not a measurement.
{"formula": "NbS", "space_group": "P6_3/mmc", "property": "phonon-limited electrical resistivity", "method": {"name": "An attempt at harmonic phonons and their coupling to the electrons by linear response in r²SCAN, without spin–orbit coupling", "program": "dft", "known_error": "In our tests, several metals that have been made had an imaginary phonon in PBEsol, and of the 48 that didn't, three had one in r²SCAN."}, "structure": {"cell": {"a": 3.299, "c": 6.624}, "sites": [["Nb", "2a", 0, 0, 0], ["S", "2c", "1/3", "2/3", 0.25]], "relaxed_in": "r²SCAN", "starting_structure": "a measured one from the Crystallography Open Database"}, "values": {"resistivity_300K_microohm_cm": null}, "ground_state": {"method": "r²SCAN", "program": "dft", "energy_above_hull_meV_per_atom": 79, "magnetic_order": "none"}, "notes_on_the_results": {"notes": ["No value is given. In r²SCAN it has an imaginary harmonic phonon, of 12.0i meV at q = (0.5, 0, 0) in the reciprocal axes of the cell that is given. The crystal may distort, or be held by its atoms' own motion, or the functional may be wrong. In that phonon, Nb has 74% of the atoms' mean square displacement and S 26%. That displacement is 74% in the plane of a and b and 26% along c. Of the mean square motion between Nb and its nearest neighbours (S), 5% is along the bonds and the rest across them. The run stops at the first phonon past about 2.5i meV, so any that it hadn't reached may be more strongly imaginary."]}, "run_times": {"this_property": ["r²SCAN single point (4 atoms, 196 k-points): 6 s on 4 vCPUs (Intel Xeon).", "r²SCAN relaxation (4 atoms, 726 k-points, 5 steps): 10 s on 4 vCPUs (Intel Xeon).", "r²SCAN relaxation (4 atoms, 4,000 k-points, 5 steps): 6 s on 16 vCPUs (AMD EPYC).", "r²SCAN DFPT electron–phonon coupling with its ground state, Boltzmann resistivity and Eliashberg equations, stopped early after an imaginary phonon (4 atoms, 864 k-points, 32-point q-mesh): 4.0 min on 16 vCPUs (AMD EPYC).", "Together these used 67 vCPU-minutes."]}}